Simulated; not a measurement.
{"formula": "K3NaS2", "space_group": "Ibam", "property": "band gap", "method": {"name": "HSE06, without phonons or spin–orbit coupling, but for the values that name the coupling", "program": "our DFT code", "known_error": "In our tests on 150 semiconductors to which it gave 1 to 4 eV, HSE06 missed the measured gap by 0.3 eV on average, and was up to about 1 eV too narrow in ionic ones."}, "caution": "The crystal's structure or ground state is in some doubt; see the notes after the results.", "values": {"band_gap_eV": 3.37, "gap_type": "direct", "valence_top_at": "Γ", "conduction_bottom_at": "Γ", "least_direct_gap_eV": 3.37, "band_gap_with_spin_orbit_eV": 3.36}, "structure": {"cell": {"a": 7.163, "b": 14.936, "c": 6.476}, "sites": [["K", "4a", 0, 0, 0.25], ["K", "8j", 0.2012, 0.317, 0], ["Na", "4b", 0.5, 0, 0.25], ["S", "8j", 0.2193, 0.6129, 0]], "relaxed_in": "r²SCAN+rVV10", "starting_structure": "a calculated one from the Alexandria database"}, "ground_state": {"method": "r²SCAN+rVV10", "program": "our DFT code", "energy_above_hull_meV_per_atom": 42, "band_gap_eV": 2.83, "magnetic_order": "none"}, "repeats": [{"of": "relaxation and ground state", "report": ["VASP relaxed K₃NaS₂ again in r²SCAN+rVV10, from our DFT code's structure but with its own starting spins, with VASP's own PAW files and energies of the elements. Our DFT code's values are in brackets.", "It has space group Ibam, with a = 7.157 Å (7.163 Å), b = 14.914 Å (14.936 Å), c = 6.473 Å (6.476 Å), and no atom shifted by more than 0.002 Å within the cell.", "Formation energy: −1.255 eV per atom (−1.247).", "Volume: 28.79 Å³ per atom (28.87).", "Gap in HSE06: 3.38 eV (3.37).", "Gap in r²SCAN+rVV10: 2.84 eV (2.83).", "For the gap, VASP ran HSE06 on a coarse k-mesh. Its gap is corrected by the change in our DFT code's from that mesh to the ground state's, which is under 0.01 eV."], "run_times": {"this_calculation": ["The learned potential PET-OMat, finite-difference Hessian to precondition DFT's relaxation (12 atoms): 6 s on 4 vCPUs (AMD EPYC).", "Our DFT code, HSE06 single point with band energies (12 atoms, 9 k-points, bands at 1 k-point): 10 s on 16 vCPUs (Intel Xeon)."]}}, {"of": "a study of the band edges with spin–orbit coupling", "report": ["VASP calculated the crystal again in r²SCAN with spin–orbit coupling, self-consistently and with no atom moved. VASP's levels were taken at the k-points of our DFT code's edges. The bands without the coupling are our DFT code's.", "Band gap with the coupling: 2.91 eV, direct, at Γ.", "Without the coupling, neither edge is a threefold level that lies clear of the other bands, so no split-off energy is given.", "The crystal has an inversion, which with time reversal keeps every level twofold, so no band's spins are split."]}], "notes_on_the_results": {"notes": ["The gap with spin–orbit coupling is HSE06's, less the 0.01 eV that the coupling takes from the gap in r²SCAN on this structure.", "The remaining notes are on the crystal's structure and ground state.", "Learned potentials relaxed some other structures of this formula and put them higher, and DFT didn't calculate them, so one may still be lower."]}, "run_times": {"this_property": ["Our DFT code, HSE06 single point with band energies (12 atoms, 32 k-points, bands at 6 k-points): 36 s on 16 vCPUs (Intel Xeon).", "Our DFT code, r²SCAN single point, 2 runs (12 atoms): 11 s (32 k-points) and 18 s (120 k-points) on 4 vCPUs (Intel Xeon).", "Our DFT code, r²SCAN single point with band energies (12 atoms, 32 k-points, bands at 60 k-points): 10 s on 16 vCPUs (Intel Xeon).", "Our DFT code, r²SCAN single point with band energies (12 atoms, 32 k-points, bands at 4 k-points): 14 s on 4 vCPUs (Intel Xeon).", "Our DFT code, r²SCAN+SOC single point with band energies (12 atoms, 32 k-points, with a search for the band edges over many further k-points): 12 s on 16 vCPUs (Intel Xeon).", "Together these used 18 vCPU-minutes.", "Of these, the runs added for a study of the band edges with spin–orbit coupling (methods run: r²SCAN, r²SCAN+SOC) used 8.7 vCPU-minutes.", "A calculation may also rest on runs that weren't added for it."]}}